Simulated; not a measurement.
{"formula": "BiMg30VO32", "space_group": "P4/mmm", "property": "Bader charges", "method": {"name": "r²SCAN+U (U = 1 eV on V), with Bader's analysis of the density", "program": "our DFT code", "known_error": "In our tests on over 100 crystals, our DFT code's and VASP's mean charges of an element differed by 0.01 e in the median, and by about 0.3 e at most, in perchlorates, where our DFT code's match a calculation with all the electrons."}, "notes": ["Sites are numbered by element in the order of the structure's list, and are given only where an element's atoms differ by 0.05 e or more.", "A Bader charge is not an oxidation state: in a salt it's usually smaller, and in an alloy it also counts how the atoms share the space.", "Our own script averages the atoms' charges, and gives any maximum of the density on a bond between two like atoms of a non-metal or metalloid to those atoms.", "The values leave out spin–orbit coupling.", "The remaining notes are on the crystal's structure and ground state.", "The ground state's band edges weren't searched for again with spin–orbit coupling, so its gap with that may be too wide. The ground state's two gaps alone don't show whether spin–orbit coupling has inverted the bands.", "In our tests on oxides, the gap in r²SCAN with a U missed measured ones by 0.5 eV on average, and was about as often too wide as too narrow.", "With spin–orbit coupling a gap in r²SCAN+U is usually too narrow, unless the bands are inverted, so it needn't be nearer the real one than the gap without.", "r²SCAN+U can choose the wrong magnetic order, or give one to a crystal that really has none."], "values": {"mean_charges_e": {"Bi": 1.25, "Mg": 1.74, "V": 1.44, "O": -1.72}, "charges_of_unlike_sites_e": {"O1": -1.69, "O2": -1.7, "O3": -1.74, "O4": -1.64, "O5": -1.75, "O6": -1.69, "O7": -1.74, "O8": -1.75}, "mean_basin_volumes_Å3": {"Bi": 17.8, "Mg": 4.6, "V": 9.6, "O": 14.3}}, "structure": {"cell": {"a": 8.486, "c": 8.625}, "sites": [["Bi", "1a", 0, 0, 0], ["Mg", "1b", 0, 0, 0.5], ["Mg", "1d", 0.5, 0.5, 0.5], ["Mg", "2e", 0, 0.5, 0.5], ["Mg", "2f", 0, 0.5, 0], ["Mg", "4j", 0.2557, 0.2557, 0], ["Mg", "4k", 0.2507, 0.2507, 0.5], ["Mg", "8s", 0.2532, 0, 0.2572], ["Mg", "8t", 0.2497, 0.5, 0.2514], ["V", "1c", 0.5, 0.5, 0], ["O", "2g", 0, 0, 0.2843], ["O", "2h", 0.5, 0.5, 0.2537], ["O", "4i", 0, 0.5, 0.2535], ["O", "4l", 0.2707, 0, 0], ["O", "4m", 0.2566, 0, 0.5], ["O", "4n", 0.248, 0.5, 0], ["O", "4o", 0.2513, 0.5, 0.5], ["O", "8r", 0.2503, 0.2503, 0.2492]], "relaxed_in": "r²SCAN+U (U = 1 eV on V)", "starting_structure": "a calculated one from the Materials Project"}, "ground_state": {"method": "r²SCAN+U", "program": "our DFT code", "energy_above_hull_meV_per_atom": 117, "magnetic_order": "antiferromagnetic"}, "run_times": {"this_property": ["Our DFT code, r²SCAN+U single point with Bader charges (128 atoms, 36 k-points, spin-polarised): 3.6 min on 16 vCPUs (AMD EPYC)."]}}